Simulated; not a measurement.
{"formula": "BaCeAcN3", "space_group": "P2_1/m", "property": "effective masses", "method": {"name": "r²SCAN without spin–orbit coupling or phonons, as the bare bands' conductivity masses, averaged over each edge's carriers at 300 K", "program": "The DFT code and BoltzTraP2 26.3.1"}, "notes": ["A carrier's mass is the harmonic mean over directions.", "The distance to the next band is the least at one k-point, among the states within 0.1 eV of the edge.", "Spin–orbit coupling on its heavy atoms can change the masses markedly.", "Coordinates of k are in the reciprocal axes of the conventional cell."], "caution": "Some of these results are doubtful; see the notes after them.", "values": {"electron_mass_mₑ": 5.4, "electron_masses_by_direction_mₑ": {"along b": 2.3, "at 8° from [101]": 11, "at 14° from [10−1]": 27}, "electron_density_of_states_mass_mₑ": 7.6, "effective_density_of_conduction_states_at_300_K_per_cm3": 5.3e+20, "conduction_bottom_at": "near k = (0, 0, 0.25)", "distance_to_the_next_conduction_band_eV": 0.0, "hole_mass_mₑ": 0.82, "hole_masses_by_direction_mₑ": {"at 5° from a": 0.44, "along b": 0.98, "at 5° from the normal to the ab plane": 2.6}, "hole_density_of_states_mass_mₑ": 0.96, "effective_density_of_valence_states_at_300_K_per_cm3": 2.4e+19, "valence_top_at": "Γ", "distance_to_the_next_valence_band_eV": 0.22}, "structure": {"cell": {"a": 6.534, "b": 3.896, "c": 9.639, "beta": 102.26}, "sites": [["Ba", "2e", 0.1479, 0.25, 0.1884], ["Ce", "2e", 0.368, 0.25, 0.8502], ["Ac", "2e", 0.7381, 0.25, 0.4581], ["N", "2e", 0.0687, 0.25, 0.6681], ["N", "2e", 0.5385, 0.25, 0.6653], ["N", "2e", 0.6951, 0.25, 0.0336]], "relaxed_in": "r²SCAN", "starting_structure": "a calculated one from the Alexandria database"}, "ground_state": {"method": "r²SCAN", "program": "dft", "energy_above_hull_meV_per_atom": 21, "magnetic_order": "none"}, "notes_on_the_results": {"notes": ["HSE06 puts the conduction bottom at Γ, so the electrons' masses may differ from these.", "The gap of these bands, 1.01 eV, is well under HSE06's with spin–orbit coupling, 1.81, so their edges may be other states than the real ones, or have other shapes.", "The conduction band may be cerium's 4f, which r²SCAN misplaces.", "The remaining notes are on the crystal's structure and ground state.", "At its size, the gap in r²SCAN is typically 20 to 40% too narrow, by our tests, and can be under half the real one."], "on_the_method": {"known_error": "We have no test on bands as narrow as its electrons', whose masses depend strongly on the functional, and whose real carriers often hop as small polarons."}}, "run_times": {"this_property": ["r²SCAN single point with band energies, 5 runs (12 atoms, 36 k-points): from 11 s (bands at 74 k-points) to 29 s (bands at 320 k-points) on 16 vCPUs, summing to 1.7 min.", "r²SCAN single point with band energies (12 atoms, 36 k-points, bands at 1 k-point): 25 s on 4 vCPUs (Intel Xeon).", "BoltzTraP2, band interpolation and Boltzmann transport (12 atoms, 11 bands, 594 irreducible k-points): 10 s on 4 vCPUs (AMD EPYC).", "Together these used 30 vCPU-minutes."]}}